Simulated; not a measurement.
{"formula": "SrAgIn11", "space_group": "C2/m", "property": "optical response and colour of a metal", "method": {"name": "r²SCAN", "program": "dft", "known_error": "In our tests on 21 metals, its reflectance near 633 nm missed the measured one by 4 percentage points in the median, but by 19 to 28 in copper, TiN and AuAl₂, and in an earlier test by 38 in VN."}, "notes": ["The spectrum is that of independent particles, without local fields or spin–orbit coupling. The free electrons' damping isn't calculated, but taken as 0.1 eV. The transitions between bands are smeared by 0.1 eV, and their lifetimes, which would smooth peaks and dips, are left out.", "A reflectance is a flat surface's at normal incidence, and the colour is that of its mirror reflection in daylight. They and ε are means over polarisations. The film is free-standing and has that mean ε, and the sunlight is AM1.5G. The sphere is far smaller than the wavelength, and a value for a range is a mean over photon energy.", "The lowest plasmon is taken as the first energy at which ε₁ rises through zero with an ε₂ under 2, or under 5 if that zero is sharp. The strongest peak of energy loss can lie far higher. Over 8 eV ε₁ often grazes zero, so the plasmon can be many eV wide, and another zero could have counted. Its energy hasn't been tested against measurement."], "structure": {"cell": {"a": 6.044, "b": 14.014, "c": 8.51, "beta": 104.51}, "sites": [["Sr", "2a", 0, 0, 0], ["Ag", "2d", 0, 0.5, 0.5], ["In", "2c", 0, 0, 0.5], ["In", "4e", 0.25, 0.25, 0], ["In", "8j", 0.1227, 0.3927, 0.2286], ["In", "8j", 0.2064, 0.1742, 0.3629]], "relaxed_in": "r²SCAN", "starting_structure": "a calculated one from the Alexandria database"}, "values": {"unscreened_plasma_energy_of_free_electrons_eV": 4.96, "least_unscreened_plasma_energy_over_polarisations_eV": 4.76, "polarisation_of_plasmon_and_onset": "none, as they are those of the mean ε", "lowest_plasmon_eV": 10.81, "interband_onset_eV": null, "reflectance_percent": {"450 nm": 83, "550 nm": 82, "633 nm": 82, "650 nm": 82}, "permittivity_at_633_nm": {"ε1": -32, "ε2": 25}, "interband_ε2": {"0.5 eV": 164, "0.75 eV": 122, "1 eV": 95, "1.25 eV": 68, "1.5 eV": 44, "2 eV": 24, "3 eV": 7.3, "5 eV": 1.6}, "plasmonic_quality_−ε1/ε2_at_633_nm": 1.3, "colour_CIELAB": {"L*": 93, "a*": 0, "b*": -1, "C*": 1}, "sunlight_absorbed_by_an_opaque_piece_percent": 18, "daylight_through_a_10_nm_film_percent": 14, "width_of_hyperbolic_range_eV": 0.0, "absorption_of_a_small_sphere_in_water_um2_per_um3": {"400 to 700 nm": 6.4, "700 to 1350 nm": 1.7}, "mean_interband_ε2_from_800_to_2500_nm": 94}, "ground_state": {"method": "r²SCAN", "program": "dft", "energy_above_hull_meV_per_atom": 63, "magnetic_order": "none"}, "notes_on_the_results": {"notes": ["The free electrons' plasma energy is 4.96 eV (5.3 at 41° from c, 4.8 at 27° from a and 4.8 along b). With the transitions between bands, the lowest plasmon lies at 10.81 eV, where the mean ε₁ rises through zero and ε₂, with the free electrons' part, is 0.22.", "The mean ε₂ of the transitions between bands is already over 1 at 0.3 eV, the lowest energy that is looked at, so no onset is given. A clear window, in which it stays under 1 just above the plasmon, is looked for only where the plasmon lies under 5 eV.", "At 633 nm, depending on the polarisation, the reflectance runs from 81 to 84%, a contrast of 4 points by the unrounded values.", "The absorption of a small sphere of it in water has no strong, clear peak between 0.5 and 5 eV, but rises to 155 μm² per μm³ by 5 eV. The sphere's plasmon needs ε₁ near −3.5 and a small ε₂."]}, "run_times": {"this_property": ["r²SCAN single point with independent-particle optics (13 atoms, 192 k-points, 190 bands, k·p interpolation between the k-points): 71 s on 16 vCPUs (AMD EPYC)."]}}